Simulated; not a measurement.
{"material": "amorphous SiO₂/largely crystalline HfO₂ with an oxide layer of 50% Gd and 50% Ho", "family": "dipole layers between amorphous silica and largely crystalline hafnia", "design": {"dopant": "Ho", "codopant": "Gd", "share": 50}, "added_cations_1e14_per_cm2": {"Gd": 3.63, "Ho": 3.63}, "method": "Learned potentials made this structure. NEP89 quenched the two films, and PET-MAD relaxed them, and then, with every mass set to 25 u, melted the middle of the stack at 5000 K, held it at 3200 K for 4.5 ps, cooled it to 1400 K in 9 ps and then to 100 K, and relaxed it. r²SCAN in VASP at 420 eV (PAW, Γ point, dipole correction) then relaxed it for up to 12 steps, towards 0.12 eV/Å. Atoms tagged 0 stayed where the potentials put them, and those tagged 2 moved as one body. A threshold shift is the vacuum step of a blank, which is the same stack with a layer of HfO₂, less this stack's. The learned potential is poor for open 4f shells, so it melted Y in place of Gd, and only the DFT relaxation tells the two apart. There Gd is trivalent, with its 4f electrons held in the core, so their levels are left out of the gap. The learned potential is poor for open 4f shells, so it melted Y in place of Ho, and only the DFT relaxation tells the two apart. There Ho is trivalent, with its 4f electrons held in the core, so their levels are left out of the gap. Our DFT code has no PAW file of Eu, Gd or Yb with 4f in the core, so VASP calculated these cells. The undoped ones are our DFT code's.", "check_against_measurements": "This method missed its check: for six elements, differences between mean shifts were 0.32 V off, where 0.25 was allowed and predicting no change gives 0.44. That supports a large change's direction, and not its size. The other quantities are unchecked. Measured with Gd alone, in other stacks: about −0.35 V from a cap of unknown dose, though +0.11 V without the gate's silicon overlayer (Caraveo-Frescas et al., Applied Physics Letters, 2012). No measured shift was compared for Ho.", "limits": "There is no silicon channel, gate metal or fixed charge, and the layer was put at the interface by hand. The potentials have no explicit long-range electrostatics. PET-MAD's energies favour large dipoles more than r²SCAN's do, so it probably exaggerates differences between layers. The slab's free faces can set its gap. The melt's height is fixed by an assumed volume for each oxide, which the added thickness mostly repeats.", "note": "This is one small glass. Its step scatters from glass to glass by 0.6 to 1.2 V, depending on the layer, so only the mean of many is a prediction. A state's shares are of its weight inside VASP's PAW spheres, and another division would give other shares.", "caution": "Some of these results are doubtful; see the notes after them.", "zero_of_the_shifts": "The blank only adds HfO₂ to HfO₂, which should shift nothing, yet its vacuum step lies 0.26 ± 0.05 V from that of the stack with no layer, for an unknown cause. So the zero of these shifts is unsure by about that much, and those from the blank were mostly more negative than the measured ones.", "threshold_shift_of_all_cells_V": {"mean": -0.358, "standard_error": 0.07, "cells": 127, "mean_from_the_stack_with_no_layer": -0.099}, "r2SCAN": {"vacuum_step_hafnia_less_silica_eV": -0.476, "slab_gap_eV": 4.353, "highest_filled_state_shares": {"O": 0.95, "Si": 0.0, "Hf": 0.05, "Gd": 0.0, "Ho": 0.0}, "lowest_empty_state_shares": {"O": 0.26, "Si": 0.07, "Hf": 0.22, "Gd": 0.15, "Ho": 0.3}, "threshold_shift_V": -0.258, "largest_force_left_eV_per_angstrom": 0.33, "dopants": {"Gd": {"effective_coordination_number": 4.84, "oxygen_bond_angstrom": 2.27, "share_of_its_oxygens_on_Si": 0.58, "share_of_its_oxygens_on_Hf": 0.47}, "Ho": {"effective_coordination_number": 5.3, "oxygen_bond_angstrom": 2.256, "share_of_its_oxygens_on_Si": 0.4, "share_of_its_oxygens_on_Hf": 0.7}}, "Si_O_Si_bridges": 40, "oxygens_on_one_Si": 16, "O_O_bonds": 0}, "structure_from_the_learned_potentials": {"cell_angstrom": [10.5, 10.5, 29.0], "elements": "O O Si O O O O O O O Si O O O Si Si O O Si Si O O Si Si O O Si O Si Si O Si Si Si Si Si O Si Si O Si O Si O O O O O Si O O O O O O Si O O O O O O O Si O O Si O O O O O O Hf Hf Hf O O O Hf O O O O O Hf O O O Hf Hf Hf O O O Hf O O O O O Hf O O O O O O O Hf O O O O Hf O Hf O O Hf Hf O O O Hf O O O O O Hf O Hf Hf Hf Hf O Hf O O O Hf O Hf O O O O O O O O O Gd Ho Ho O Gd Gd O Gd Ho O Ho", "tags": "10100010110100101111011010000011100011111111101011110000100000100001011122112221211122111112122221211212212122121111121221112222222111121112222111111111111111111111", "positions_angstrom": [[8.471, 8.945, 9.903], [10.096, 2.97, 5.998], [2.288, 0.264, 11.139], [10.276, 7.886, 8.121], [8.275, 9.634, 7.478], [0.673, 5.413, 7.24], [8.435, 4.86, 10.318], [6.567, 9.819, 5.333], [1.272, 6.288, 9.663], [1.441, 0.514, 12.464], [7.968, 6.648, 6.347], [3.632, 7.187, 16.272], [10.433, 0.871, 7.543], [6.603, 4.826, 8.339], [5.448, 6.002, 12.401], [10.237, 1.318, 5.988], [5.244, 9.358, 14.189], [8.121, 2.717, 12.916], [7.787, 2.146, 11.398], [1.682, 5.056, 10.615], [8.426, 7.992, 5.491], [3.201, 1.603, 10.828], [1.173, 5.968, 13.509], [3.906, 7.888, 7.897], [1.989, 5.498, 12.125], [9.047, 0.356, 5.364], [1.273, 0.52, 8.374], [5.052, 3.951, 6.518], [8.095, 9.594, 5.865], [8.754, 8.41, 8.43], [5.997, 5.533, 10.933], [4.501, 8.555, 10.969], [3.061, 2.604, 9.535], [2.573, 0.771, 5.834], [4.541, 2.48, 6.968], [5.128, 10.182, 5.998], [8.971, 0.31, 16.571], [9.998, 9.522, 16.267], [7.546, 9.463, 11.149], [4.538, 7.306, 12.005], [6.858, 4.574, 9.959], [5.977, 9.152, 10.845], [5.864, 0.32, 14.561], [2.918, 4.147, 10.037], [5.033, 1.701, 14.297], [2.347, 10.496, 7.27], [6.664, 3.041, 10.572], [4.578, 6.407, 7.748], [9.569, 3.73, 9.99], [0.434, 4.055, 10.735], [6.662, 6.338, 13.502], [9.16, 2.28, 10.543], [7.896, 7.128, 7.916], [5.435, 1.147, 6.68], [3.135, 2.264, 6.172], [9.962, 4.317, 6.96], [7.48, 0.578, 11.372], [4.354, 2.448, 8.575], [2.32, 7.533, 7.658], [6.473, 6.124, 5.99], [8.878, 5.3, 6.237], [1.109, 0.936, 5.153], [4.018, 8.315, 9.45], [0.96, 6.769, 8.134], [9.624, 3.639, 8.407], [4.681, 8.892, 6.884], [5.628, 5.337, 7.141], [1.745, 2.071, 8.767], [3.78, 10.468, 5.074], [8.124, 8.722, 12.414], [7.434, 0.224, 14.243], [1.429, 10.262, 9.804], [5.743, 5.588, 21.915], [6.998, 2.086, 23.496], [4.643, 8.943, 16.315], [4.952, 2.208, 16.427], [8.466, 5.591, 22.102], [5.744, 2.087, 21.914], [5.706, 0.338, 23.871], [3.27, 6.883, 18.311], [5.704, 7.343, 23.871], [3.707, 1.687, 17.908], [6.54, 10.426, 18.933], [1.66, 7.577, 19.388], [0.451, 3.839, 23.863], [9.582, 7.339, 22.389], [1.978, 5.331, 18.201], [9.789, 7.224, 20.182], [3.025, 10.09, 15.798], [1.968, 0.782, 17.156], [8.332, 0.382, 18.537], [7.0, 9.085, 23.496], [1.986, 3.134, 19.886], [3.218, 2.09, 22.111], [5.746, 9.084, 21.913], [9.58, 3.839, 22.388], [0.452, 0.338, 23.864], [7.463, 5.057, 18.832], [8.468, 9.088, 22.103], [9.893, 5.304, 17.831], [9.639, 0.36, 20.208], [4.33, 7.342, 22.401], [9.162, 9.025, 18.477], [8.147, 7.337, 23.919], [2.892, 3.839, 23.923], [6.648, 2.833, 17.009], [5.704, 3.841, 23.872], [7.576, 5.332, 16.03], [8.145, 3.839, 23.915], [1.743, 9.088, 23.496], [9.977, 3.967, 20.287], [0.45, 7.339, 23.864], [4.12, 8.887, 18.237], [2.198, 2.192, 15.599], [3.649, 2.174, 19.866], [4.867, 5.657, 18.037], [0.252, 2.152, 19.702], [0.494, 5.583, 21.907], [4.676, 3.845, 20.239], [1.744, 5.587, 23.495], [6.999, 5.589, 23.496], [4.335, 7.18, 20.219], [6.715, 7.541, 19.406], [4.3, 0.304, 20.363], [9.581, 0.34, 22.39], [3.216, 9.091, 22.111], [2.891, 0.34, 23.926], [3.216, 5.59, 22.109], [0.49, 2.087, 21.909], [8.147, 0.338, 23.918], [4.332, 0.34, 22.402], [8.822, 2.313, 18.648], [5.84, 5.637, 19.779], [0.409, 9.122, 19.577], [5.406, 9.089, 19.805], [4.332, 3.841, 22.399], [9.411, 3.342, 15.583], [8.314, 3.883, 17.437], [4.227, 3.913, 15.747], [0.493, 9.084, 21.909], [8.464, 2.088, 22.102], [1.745, 2.088, 23.495], [2.89, 7.339, 23.924], [0.444, 5.653, 19.646], [6.358, 7.81, 16.288], [10.073, 5.739, 13.449], [0.678, 2.246, 17.68], [9.169, 8.18, 15.914], [4.633, 4.909, 13.248], [3.336, 9.556, 11.613], [5.734, 0.277, 16.226], [1.756, 4.845, 14.568], [1.588, 0.397, 19.302], [2.086, 9.478, 13.912], [5.36, 5.759, 15.8], [9.238, 1.38, 14.547], [0.155, 10.162, 14.877], [7.521, 8.315, 14.358], [8.376, 4.719, 14.031], [0.775, 9.52, 17.302], [1.131, 4.064, 16.544], [8.184, 7.102, 17.827], [1.58, 7.473, 13.818], [3.262, 3.335, 13.896]]}, "structure_after_r2SCAN": {"cell_angstrom": [10.5, 10.5, 29.0], "elements": "O O Si O O O O O O O Si O O O Si Si O O Si Si O O Si Si O O Si O Si Si O Si Si Si Si Si O Si Si O Si O Si O O O O O Si O O O O O O Si O O O O O O O Si O O Si O O O O O O Hf Hf Hf O O O Hf O O O O O Hf O O O Hf Hf Hf O O O Hf O O O O O Hf O O O O O O O Hf O O O O Hf O Hf O O Hf Hf O O O Hf O O O O O Hf O Hf Hf Hf Hf O Hf O O O Hf O Hf O O O O O O O O O Gd Ho Ho O Gd Gd O Gd Ho O Ho", "tags": "10100010110100101111011010000011100011111111101011110000100000100001011122112221211122111112122221211212212122121111121221112222222111121112222111111111111111111111", "positions_angstrom": [[8.379, 8.801, 9.925], [10.096, 2.97, 5.998], [2.286, 0.246, 11.136], [10.276, 7.886, 8.121], [8.275, 9.634, 7.478], [0.673, 5.413, 7.24], [8.357, 4.73, 10.363], [6.567, 9.819, 5.333], [1.196, 6.247, 9.653], [1.38, 0.504, 12.416], [7.968, 6.648, 6.347], [3.213, 6.849, 16.109], [10.433, 0.871, 7.543], [6.603, 4.826, 8.339], [5.018, 5.691, 12.195], [10.237, 1.318, 5.988], [4.654, 9.016, 14.079], [7.774, 2.423, 12.781], [7.574, 1.975, 11.215], [1.568, 4.99, 10.588], [8.426, 7.992, 5.491], [3.166, 1.61, 10.842], [0.715, 5.715, 13.43], [3.906, 7.888, 7.897], [1.695, 5.452, 12.102], [9.047, 0.356, 5.364], [1.273, 0.52, 8.374], [5.052, 3.951, 6.518], [8.095, 9.594, 5.865], [8.754, 8.41, 8.43], [5.894, 5.476, 10.827], [4.385, 8.395, 10.999], [3.057, 2.605, 9.538], [2.573, 0.771, 5.834], [4.541, 2.48, 6.968], [5.128, 10.182, 5.998], [8.348, -0.131, 16.359], [9.496, 9.175, 16.064], [7.487, 9.325, 11.188], [4.111, 7.013, 11.802], [6.788, 4.507, 9.927], [5.942, 8.748, 11.194], [5.202, 0.038, 14.37], [2.846, 4.151, 10.0], [4.329, 1.36, 14.009], [2.347, 10.496, 7.27], [6.526, 2.948, 10.399], [4.578, 6.407, 7.748], [9.49, 3.616, 9.986], [0.388, 3.894, 10.683], [6.079, 6.052, 13.433], [9.024, 2.161, 10.481], [7.896, 7.128, 7.916], [5.435, 1.147, 6.68], [3.135, 2.264, 6.172], [9.962, 4.317, 6.96], [7.213, 0.429, 11.058], [4.354, 2.448, 8.575], [2.32, 7.533, 7.658], [6.473, 6.124, 5.99], [8.878, 5.3, 6.237], [1.109, 0.936, 5.153], [4.086, 8.384, 9.412], [0.96, 6.769, 8.134], [9.624, 3.639, 8.407], [4.681, 8.892, 6.884], [5.628, 5.337, 7.141], [1.757, 2.062, 8.748], [3.78, 10.468, 5.074], [8.195, 8.841, 12.519], [6.766, -0.01, 14.036], [1.427, 10.252, 9.79], [5.161, 5.169, 21.671], [6.415, 1.667, 23.253], [4.165, 8.618, 16.199], [4.186, 1.974, 16.125], [7.884, 5.171, 21.858], [5.161, 1.667, 21.671], [5.123, -0.082, 23.628], [2.703, 6.534, 18.112], [5.122, 6.924, 23.627], [3.21, 1.315, 17.758], [5.981, 9.937, 18.654], [1.089, 7.193, 19.174], [-0.131, 3.419, 23.619], [9.0, 6.919, 22.146], [1.419, 4.982, 17.986], [9.231, 6.801, 19.951], [2.477, 9.696, 15.716], [1.472, 0.392, 17.054], [7.766, -0.066, 18.324], [6.418, 8.666, 23.253], [1.384, 2.748, 19.595], [2.636, 1.67, 21.867], [5.164, 8.664, 21.669], [8.998, 3.419, 22.145], [-0.131, -0.082, 23.62], [6.874, 4.662, 18.64], [7.885, 8.668, 21.859], [9.328, 4.872, 17.676], [9.085, -0.037, 19.971], [3.748, 6.922, 22.157], [8.611, 8.614, 18.296], [7.565, 6.917, 23.676], [2.31, 3.419, 23.679], [5.911, 2.76, 16.664], [5.122, 3.421, 23.628], [7.17, 5.122, 15.91], [7.563, 3.419, 23.671], [1.16, 8.668, 23.252], [9.388, 3.544, 20.056], [-0.132, 6.919, 23.62], [3.526, 8.523, 18.073], [1.963, 1.907, 15.574], [3.058, 1.766, 19.675], [4.255, 5.244, 17.875], [-0.346, 1.764, 19.463], [-0.088, 5.163, 21.663], [4.079, 3.435, 20.024], [1.162, 5.167, 23.251], [6.417, 5.169, 23.252], [3.752, 6.774, 20.0], [6.128, 7.112, 19.198], [3.762, -0.104, 20.142], [8.999, -0.08, 22.147], [2.633, 8.672, 21.867], [2.309, -0.08, 23.682], [2.634, 5.171, 21.865], [-0.092, 1.667, 21.665], [7.565, -0.082, 23.674], [3.75, -0.08, 22.158], [8.192, 1.885, 18.382], [5.264, 5.235, 19.584], [-0.154, 8.715, 19.377], [4.834, 8.681, 19.6], [3.75, 3.421, 22.156], [8.819, 2.966, 15.427], [7.678, 3.483, 17.239], [3.798, 3.728, 15.259], [-0.09, 8.664, 21.665], [7.882, 1.668, 21.858], [1.162, 1.668, 23.251], [2.308, 6.919, 23.68], [-0.119, 5.232, 19.425], [5.903, 7.564, 16.2], [9.62, 5.502, 13.225], [0.074, 1.778, 17.419], [8.715, 7.815, 15.686], [4.199, 4.404, 12.632], [3.283, 9.496, 11.573], [5.071, 0.077, 16.023], [1.201, 4.427, 14.345], [1.068, 0.035, 19.125], [1.623, 9.229, 13.807], [4.956, 5.416, 15.837], [8.606, 1.025, 14.424], [-0.312, 9.96, 14.757], [7.023, 8.057, 14.185], [7.928, 4.455, 13.889], [0.216, 9.162, 17.159], [0.585, 3.68, 16.358], [7.681, 6.705, 17.676], [1.092, 7.187, 13.918], [2.8, 3.067, 13.523]]}, "notes_on_the_results": {"known_limit": "Where our DFT code holds a lanthanide's 4f shell in the core, it uses pslibrary's PAW files with an added f projector. That projector was set by agreement with VASP, so a repeat in VASP isn't wholly independent. "}, "run_times": ["melt and quench of 2 cells with the learned potential PET-MAD, 64 runs (164 atoms): 2,110 to 5,670 s each on 4 vCPUs (AMD EPYC, Intel Xeon).", "r²SCAN relaxation in VASP, 128 runs (164 atoms): 1,532 to 10,243 s each on 16 vCPUs (AMD EPYC, Intel Xeon).", "HSE06 single point in VASP, 4 runs (164 atoms): 1,679 to 2,540 s each on 16 vCPUs (AMD EPYC, Intel Xeon)."]}